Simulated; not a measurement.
{"formula": "Rb3Ca2F7", "space_group": "I4/mmm", "property": "effective masses", "method": {"name": "r²SCAN without spin–orbit coupling or phonons, as the bare bands' conductivity masses, averaged over each edge's carriers at 300 K", "program": "The DFT code and BoltzTraP2 26.3.1", "known_error": "We have no test on bands as narrow as its holes', whose masses depend strongly on the functional, and whose real carriers often hop as small polarons, while in our tests the electrons' masses of 12 semiconductors were 8% off HSE06's."}, "notes": ["A carrier's mass is the harmonic mean over directions.", "The distance to the next band is the least at one k-point, among the states within 0.1 eV of the edge.", "Coordinates of k are in the reciprocal axes of the conventional cell.", "The remaining notes are on the crystal's structure and ground state.", "The gap of a halide in r²SCAN is typically 25 to 35% too narrow, by our tests."], "structure": {"cell": {"a": 4.437, "c": 22.869}, "sites": [["Rb", "2a", 0, 0, 0], ["Rb", "4e", 0, 0, 0.186], ["Ca", "4e", 0, 0, 0.4021], ["F", "2b", 0, 0, 0.5], ["F", "4e", 0, 0, 0.3048], ["F", "8g", 0, 0.5, 0.0963]], "relaxed_in": "r²SCAN", "starting_structure": "a calculated one, made by putting other elements into a structure from the Materials Project or the Crystallography Open Database and relaxing it with the learned potential PET-OMat"}, "values": {"electron_mass_mₑ": 0.57, "electron_masses_by_direction_mₑ": {"in the ab plane": 0.53, "along c": 0.69}, "electron_density_of_states_mass_mₑ": 0.57, "effective_density_of_conduction_states_at_300_K_per_cm3": 1.1e+19, "conduction_bottom_at": "Γ", "distance_to_the_next_conduction_band_eV": 1.3, "hole_mass_mₑ": 16, "hole_masses_by_direction_mₑ": {"in the ab plane": 12, "along c": 42}, "hole_density_of_states_mass_mₑ": 16, "effective_density_of_valence_states_at_300_K_per_cm3": 1.6e+21, "valence_top_at": "zone-boundary point k = (0.5, 0.5, 0)", "distance_to_the_next_valence_band_eV": 0.0}, "ground_state": {"method": "r²SCAN", "program": "dft", "energy_above_hull_meV_per_atom": 4, "magnetic_order": "none"}, "run_times": {"this_property": ["r²SCAN single point with band energies, 3 runs (12 atoms, 49 k-points): from 6 s (bands at 1 k-point) to 15 s (bands at 58 k-points) on 4 vCPUs (AMD EPYC), summing to 31 s.", "r²SCAN single point with band energies, 3 runs (12 atoms, 49 k-points): from 10 s to 18 s (both of those: bands at 320 k-points) on 16 vCPUs (AMD EPYC), summing to 39 s.", "BoltzTraP2, band interpolation and Boltzmann transport (12 atoms, 11 bands, 186 irreducible k-points): 6 s on 4 vCPUs (Intel Xeon).", "Together these used 13 vCPU-minutes."]}}